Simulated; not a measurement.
{"formula": "Y5Rh4Si10", "space_group": "P4/mbm", "property": "relaxed structure and formation energy", "method": {"name": "r²SCAN", "program": "dft", "known_error": "On alloys and other crystals with few anions or none in our tests, it missed measured formation enthalpies by 0.05 eV per atom and volumes by 1.5% on average. Its competing phases and elements may have used any of our builds. Put on one zero, their energies agreed within 0.13 meV per atom in nine of ten, but about one magnetic run in fifty ended in another state."}, "notes": ["A learned potential took the relaxation's first steps, and DFT finished it. No distortion of lower symmetry was looked for, except any that an order of spins or orbitals brings, so the crystal may be unstable against one.", "The hull is built from a list of measured and predicted phases of these elements, in the same method. Most of those were relaxed by a learned potential and then loosely by DFT, which in a few left the potential's cell as it was.", "In our tests the cohesive energies of 22 transition metals missed by 0.4 eV per atom on average, and a compound carries its elements' errors in proportion.", "The states at the Fermi level are averaged over about 0.1 eV.", "A label such as Y1 counts that element's sites, in the structure's order.", "The formation energy is relative to hcp Y (ferromagnetic in r²SCAN, unlike the real metal; the moments lower that metal by about 40 meV per Y atom), fcc Rh and diamond Si.", "Our list of phases has no other structure of this formula, so none was compared."], "values": {"formation_energy_eV_per_atom": -0.909, "energy_above_hull_meV_per_atom": 50, "cohesive_energy_eV_per_atom": 5.6, "band_gap_eV": 0.0, "states_at_fermi_level_per_eV_per_atom": 0.38, "unenhanced_sommerfeld_coefficient_mJ_per_K2_per_mol_of_atoms": 0.89, "density_g_per_cm3": 5.6, "volume_Å3_per_atom": 17.74, "magnetic_order": "none", "dimensions_of_bonding": 3, "is_polar": false, "nearest_neighbours_Å": {"Si–Si": 2.36, "Rh–Si": 2.37, "Y–Si": 2.89}, "neighbours": {"Y1": "12 Si (8 at 2.93 and 4 at 3.26 Å) and 4 Rh at 3.10 Å", "Y2": "10 Si (4 at 3.15, 2 at 3.19 and 4 at 3.22 Å), 4 Rh at 3.25 Å and 3 Y (2 at 3.74 and 1 at 3.78 Å)", "Y3": "8 Si (2 at 2.89, 4 at 2.96 and 2 at 3.06 Å), 4 Rh at 3.05 Å and 3 Y (2 at 3.74 and 1 at 3.78 Å)", "Rh": "5 Si at 2.37 to 2.51 Å and 5 Y (2 at 3.05, 1 at 3.10 and 2 at 3.25 Å)", "Si1": "1 Si at 2.36 Å, 2 Rh at 2.47 Å and 6 Y (2 at 2.89 and 4 at 3.15 Å)", "Si2": "2 Rh at 2.37 and 2.51 Å, 1 Si at 2.45 Å and 5 Y (2 at 2.96, 2 at 3.22 and 1 at 3.26 Å) [2 more Si at 2.96 Å]", "Si3": "2 Rh at 2.38 Å (125° apart), 4 Si (2 at 2.87 and 2 at 2.96 Å) and 4 Y (2 at 2.93, 1 at 3.06 and 1 at 3.19 Å)"}, "lowest_mixture_of_other_formulas": [{"formula": "Y2RhSi3", "space_group": "P6_3/mmc", "share_of_atoms": 0.442, "formation_energy_eV_per_atom": -1.002, "structure_is_from": "the Materials Project"}, {"formula": "Y2Rh3Si5", "space_group": "C2/c", "share_of_atoms": 0.316, "formation_energy_eV_per_atom": -1.026, "structure_is_from": "the Materials Project"}, {"formula": "Y5Rh4Si14", "space_group": "P2_1/c", "share_of_atoms": 0.242, "formation_energy_eV_per_atom": -0.796, "structure_is_by_analogy": true}], "energy_above_that_mixture_meV_per_atom": 50}, "structure": {"cell": {"a": 12.64, "c": 4.22}, "sites": [["Y", "2a", 0, 0, 0], ["Y", "4h", 0.1125, 0.6125, 0.5], ["Y", "4h", 0.3237, 0.8237, 0.5], ["Rh", "8i", 0.021, 0.244, 0], ["Si", "4g", 0.4339, 0.9339, 0], ["Si", "8i", 0.1614, 0.7983, 0], ["Si", "8j", -0.0029, 0.1603, 0.5]], "relaxed_in": "r²SCAN", "before_relaxation": {"source": "a guess, made by putting other elements into a known structure and scaling its cell", "space_group": "P4/mbm", "cell": {"a": 12.62, "c": 4.271}, "sites": [["Y", "2a", 0, 0, 0], ["Y", "4h", 0.1164, 0.6164, 0.5], ["Y", "4h", 0.3242, 0.8242, 0.5], ["Rh", "8i", 0.0205, 0.2454, 0], ["Si", "4g", 0.4339, 0.9339, 0], ["Si", "8i", 0.1635, 0.7996, 0], ["Si", "8j", 0.0033, 0.1573, 0.5]]}}, "notes_on_the_results": {"notes": ["No lower state came from starting with parallel or opposed spins."]}, "run_times": {"relaxation_and_ground_state": ["The learned potential PET-MAD, first guess at the structure, which DFT may not use (38 atoms): 9 s on 4 vCPUs (Intel Xeon).", "r²SCAN single point (38 atoms, 16 k-points, spin-polarised): 39 s on 4 vCPUs (Intel Xeon).", "r²SCAN single point, 11 runs: from 12 s (38 atoms, 48 k-points, light settings) to 45 s (76 atoms, 24 k-points, spin-polarised, light settings) on 16 vCPUs, summing to 4.7 min.", "r²SCAN relaxation (38 atoms, 81 k-points, 5 steps): 32 s on 16 vCPUs (Intel Xeon).", "r²SCAN single point with band energies (38 atoms, 80 k-points, bands at 63 k-points): 51 s on 16 vCPUs (Intel Xeon).", "Together these used 1.7 vCPU-hours."]}}